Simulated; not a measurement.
{"formula": "Ag5SbO5", "space_group": "C2/m", "property": "spin–orbit splittings at the band edges", "method": {"name": "r²SCAN with spin–orbit coupling", "program": "dft", "known_error": "In our tests on 11 semiconductors with no atom heavier than tellurium, r²SCAN's split-off energies were typically 5% under the measured ones (in Carrier and Wei, arXiv:cond-mat/0403409), while its gaps are usually too narrow, and its spin splittings have had only one test against measurement (Sakano et al., arXiv:1205.3005)."}, "notes": ["The bands, and so the gap, were made self-consistent with spin–orbit coupling, with no atom moved.", "The crystal has an inversion, which with time reversal keeps every level twofold, so no band's spins are split.", "Coordinates of k are in the reciprocal axes of the conventional cell.", "The remaining notes are on the crystal's structure and ground state.", "r²SCAN puts Cu's and Ag's filled d levels too high, so such a compound's gap is typically 0.8 to 1.5 eV too narrow, and can close."], "caution": "Some of these results are doubtful; see the notes after them.", "values": {"r²SCAN_gap_without_the_coupling_eV": 0.34, "r²SCAN_gap_with_the_coupling_eV": 0.27, "valence_top_at": "zone-boundary point k = (0, 0, 0.5)", "conduction_bottom_at": "Γ", "valence_spin_splitting_meV": 0, "valence_spin_splitting_coefficient_α_eV_Å": 0, "conduction_spin_splitting_meV": 0, "conduction_spin_splitting_coefficient_α_eV_Å": 0}, "structure": {"cell": {"a": 12.158, "b": 4.033, "c": 6.967, "beta": 112.46}, "sites": [["Ag", "2a", 0, 0, 0], ["Ag", "4i", 0.3118, 0, 0.6699], ["Ag", "4i", 0.3521, 0, 0.0968], ["Sb", "2c", 0, 0, 0.5], ["O", "2d", 0, 0.5, 0.5], ["O", "4i", 0.0972, 0, 0.3242], ["O", "4i", 0.1479, 0, 0.755]], "relaxed_in": "r²SCAN", "starting_structure": "a calculated one from the Alexandria database"}, "ground_state": {"method": "r²SCAN", "program": "dft", "energy_above_hull_meV_per_atom": 41, "magnetic_order": "none"}, "notes_on_the_results": {"notes": ["In so narrow a gap the coupling may have inverted the bands, which this calculation doesn't check.", "Without the coupling, neither edge is a threefold level that lies clear of the other bands, so no split-off energy is given."]}, "run_times": {"this_property": ["r²SCAN+SOC single point with band energies (11 atoms, 108 k-points, with a search for the band edges over many further k-points): 15 s on 16 vCPUs (AMD EPYC)."]}}